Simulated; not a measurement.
{"formula": "CrCo5Al6", "space_group": "Cmmm", "property": "magnetic ground state among collinear orders", "method": {"name": "r²SCAN", "program": "dft", "known_error": "On metals of V to Ni other than oxides and halides in our tests, it told rightly whether a magnet has a net moment or is an antiferromagnet in 82 of 96, made strong magnets' net moments 14% too large on average, and gave moments to 13 of 22 that have no magnetic order. Its competing phases and elements may have used any of our builds. Put on one zero, their energies agreed within 0.13 meV per atom in nine of ten, but about one magnetic run in fifty ended in another state."}, "notes": ["The moments are spins alone, and a site's is that within a sphere whose radius is about 0.4 of its atom's shortest bond.", "A label such as Co1 counts that element's sites, in the structure's order.", "The polarisation is averaged over about 0.1 eV.", "Moments that are too large can reverse the polarisation's sign, as they do in iron.", "r²SCAN puts the magnetic metals Cr, Fe and Co too low in energy beside many of their compounds, so one that has been made can seem unstable, most of all where that element is among its competing phases.", "In our tests r²SCAN made most magnetic metals' net moments too large, a few by over half. A weak moment can be several times too large, and even a large one may not be real."], "caution": "Some of these results are doubtful; see the notes after them.", "structure": {"cell": {"a": 4.081, "b": 12.257, "c": 5.684}, "sites": [["Cr", "2a", 0, 0, 0], ["Co", "2d", 0, 0, 0.5], ["Co", "4i", 0, 0.3362, 0], ["Co", "4j", 0, 0.3339, 0.5], ["Al", "4l", 0, 0.5, 0.2632], ["Al", "8n", 0, 0.1716, 0.2551]], "relaxed_in": "r²SCAN", "starting_structure": "a calculated one from the Alexandria database"}, "values": {"magnetic_order": "ferrimagnetic", "kind_of_order_is_decided_in_this_method": true, "net_moment_μB_per_formula_unit": 4.03, "magnetisation_T": 0.33, "site_moments_μB": {"Cr": 2.8, "Co1": 0.59, "Co2": -0.49, "Co3": 0.8}, "spin_polarisation_at_fermi_level_percent": 6, "list_of_orders": [{"order": "parallel spins on Cr with Co2 opposed", "energy_meV_per_magnetic_atom": 0}, {"order": "spins opposed in none of the Cr–Cr pairs at 4.08 Å, all at 5.68 Å and none at 6.46 Å", "energy_meV_per_magnetic_atom": 10.2}, {"order": "parallel spins on Cr with Co1 and Co3 opposed", "energy_meV_per_magnetic_atom": 20}, {"order": "spins opposed in all of the Cr–Cr pairs at 4.08 Å, none at 5.68 Å and half at 6.46 Å", "energy_meV_per_magnetic_atom": 31}]}, "ground_state": {"method": "r²SCAN", "program": "dft", "energy_above_hull_meV_per_atom": 34}, "notes_on_the_results": {"notes": ["By their coarse meshes of k-points, the list's energies can be several meV off.", "This is the lowest state found from 35 collinear starts. The list's distances and energies, per magnetic atom, are from rougher runs with fewer k-points, on the structure relaxed from parallel spins. With the two compared states relaxed and with the full k-points, the best other state whose large spins aren't parallel lies 9.4 meV per magnetic atom higher. The list leaves out further states, from +36 up. The atoms that count as magnetic here are all of the Cr and 3/5 of the Co."]}}